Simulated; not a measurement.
{"formula": "Li2SnVBr6", "space_group": "R3", "property": "refractive index and optical absorption", "method": {"name": "r²SCAN+U+rVV10 by independent particles, moved to HSE06's gap, without excitons, local fields, phonons or spin–orbit coupling", "program": "dft", "known_error": "We have no test on magnets, and in our tests on 54 other crystals with direct gaps over 1.2 eV, it missed the refractive index measured below the gap by 3% on average."}, "notes": ["In a magnet one shift for all transitions is crude, and those within an ion's own shell, which colour many such crystals, are missing.", "The onsets share the error of HSE06's gap. In our tests on 44 magnetic insulators of 3d metals, HSE06 missed the measured gap, mostly an edge of absorption, by 0.7 eV on average, and was usually too wide.", "The remaining notes are on the crystal's structure and ground state.", "In our tests on five chlorides and bromides, the gap in r²SCAN with a U was up to 1.5 eV too narrow.", "r²SCAN+U+rVV10 can choose the wrong magnetic order, or give one to a crystal that really has none."], "structure": {"cell": {"a": 6.876, "c": 18.978}, "sites": [["Li", "3a", 0, 0, 0], ["Li", "3a", 0, 0, 0.4902], ["Sn", "3a", 0, 0, 0.1879], ["V", "3a", 0, 0, 0.6797], ["Br", "9b", 0.0008, 0.3328, 0.7523], ["Br", "9b", 0.0145, 0.6305, 0.2596]], "relaxed_in": "r²SCAN+U+rVV10 (U = 1 eV on V)", "starting_structure": "a calculated one from the Alexandria database"}, "values": {"refractive_index_at_long_wavelengths": 2.07, "electronic_permittivity": 4.28, "refractive_index_at_589_nm": 2.15, "birefringence_at_long_wavelengths": 0.004, "birefringence_at_589_nm": 0.002, "abbe_number": 17, "onset_of_direct_absorption_at_1_per_μm_eV": 3.63, "onset_above_band_gap_eV": 0.11, "onset_of_direct_absorption_at_10_per_μm_eV": 3.79, "direct_absorption_at_589_nm_per_μm": 0, "efficiency_of_an_ideal_solar_cell_0.5_μm_thick_by_direct_absorption_percent": 0.8}, "ground_state": {"method": "r²SCAN+U+rVV10", "program": "dft", "energy_above_hull_meV_per_atom": 50, "magnetic_order": "antiferromagnetic"}, "notes_on_the_results": {"notes": ["Every transition is moved up by 0.78 eV, which makes the least direct gap 3.53 eV, as in HSE06. That is also its band gap, to within 0.02 eV.", "The transition across r²SCAN+U+rVV10's least direct gap is forbidden or nearly so: its Kane energy 2|p|²/m is under 0.01 eV. The first transition at that point whose mean Kane energy is 1 eV or more lies 1.26 eV higher.", "The polarisations' onsets lie close together: their spread, from where one reaches 1 per μm to where all do, is 0.04 eV.", "Up to 11 eV, the mean ε₂, smoothed by 0.1 eV, has peaks of 3.4 at 4.4 eV, 4.3 at 4.9 eV, 5.8 at 6.1 eV and 4.6 at 7.0 eV."]}, "run_times": {"this_property": ["HSE06 single point with band energies (20 atoms, 16 k-points, bands at 2 k-points, spin-polarised): 34 s on 16 vCPUs (AMD EPYC).", "r²SCAN+U+rVV10 single point with independent-particle optics (20 atoms, 98 k-points, 179 bands, k·p interpolation between the k-points, spin-polarised): 44 s on 16 vCPUs (AMD EPYC).", "r²SCAN+U+rVV10 single point with independent-particle optics (20 atoms, 98 k-points, 1 k-point for the optics, 51 empty bands, spin-polarised): 75 s on 16 vCPUs (Intel Xeon).", "Together these used 41 vCPU-minutes."]}}